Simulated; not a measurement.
{"material": "amorphous Ta₆₁Ti₂₆Al₁₃ oxide", "family": "optical oxide films and glasses", "design": {"base": "Ta", "second": "Al", "second_percent": 13, "third": "Ti", "third_percent": 26, "fourth": null, "fourth_percent": 0}, "nominal_atomic_percent": {"Al": 4.01, "O": 69.14, "Ta": 18.83, "Ti": 8.02}, "method": "One cell of this glass, which learned potentials quenched from the melt and DFT then relaxed. One cell's values scatter about the glass's. Springs kept the hot anions from pairing. So fast a quench leaves more disorder than a real glass has, and the composition may really crystallise or unmix. VASP then calculated the cells in r²SCAN+rVV10 at one k-point, without spin. A cell counts as relaxed if no force is over 0.15 eV/Å. A learned potential proposes how the ions follow a strain or a field, and directions in which it slides are pinned. That can leave one cell's modulus a fifth too high. The moduli are Voigt's averages, an upper bound. Neighbours are counted within 1.32 times the cation's usual distance to its three nearest anions, and their means are over the cations. The mean bond length averages each kind of bond's median. The formation energy is from the elements' crystals and molecules, whose runs had their own cutoff and k-meshes, with no correction. The electrons' responses are plain r²SCAN's. The spectrum is of independent electrons on a finer mesh, with the empty bands raised by HSE06's shift. Tauc's line is fitted where α is 30,000 to 200,000 per cm, and no gap is given where it ends well below the cells' lowest transitions. The index is at 633 nm, from ε∞ in a finite field, with that spectrum's dispersion.", "check_against_measurements": {"summary": "Against measurements on dense films and bulk glasses of oxides and oxynitrides, this method's mean error, and its root-mean-square error in a change, were: density 1% low and 5% (45 cases); Young's modulus 18% low and 21% (29 cases); index 1% high and 3% (34 cases); dielectric constant κ 3% low and 37% (76 cases); Tauc gap 13% low and 23% (31 cases, and 1 with no value). Over amorphous materials of all sorts, they were 1% high and 2% for 50 bond lengths, and 1% high and 13% for 53 coordination numbers. No formation energy or thermal conductivity was compared.", "properties": {"density": {"bar": "met", "least_change_taken_as_resolved": "12%"}, "Young's modulus": {"bar": "missed, with an error in a change of 21% (23% among films), against a bar of 11% and 64% for predicting no change", "least_change_taken_as_resolved": "26%"}, "refractive index": {"bar": "missed, with an error in a change of 4.1% among films, against a bar of 3.5% and 19% for predicting no change", "least_change_taken_as_resolved": "7%"}, "dielectric constant κ": {"bar": "missed, with an error in a change of 37% (45% among films), against a bar of 15% and 90% for predicting no change", "least_change_taken_as_resolved": "57%"}, "Tauc gap": {"bar": "missed, with an error in a change of 23%, against a bar of 9% and 39% for predicting no change", "least_change_taken_as_resolved": "26%"}, "mean bond length": {"bar": "missed, with an error in a change of 2.7% among films, against a bar of 2% and 22% for predicting no change", "least_change_taken_as_resolved": "4%"}, "mean coordination number": {"bar": "missed, with an error in a change of 13% (15% among films), against a bar of 10% and 69% for predicting no change", "least_change_taken_as_resolved": "17%"}}}, "atoms_in_the_cell": {"Al": 4, "O": 72, "Ta": 20, "Ti": 8}, "density_g_per_cm3": 6.455, "youngs_modulus_gpa": 99.069, "mean_coordination": 5.438, "mean_bond_length_angstrom": 1.93, "formation_energy_ev_per_atom": -3.099, "bulk_modulus_gpa": 89.081, "shear_modulus_gpa": 37.679, "failures": [], "structure_from_the_learned_potential": {"cubic_cell_side_angstrom": 11.078, "positions_angstrom": {"Al": [[3.353, 7.446, 10.758], [3.758, 3.395, 9.937], [3.578, 2.925, 4.384], [4.944, 7.376, 7.678]], "O": [[6.973, 5.437, 5.83], [7.501, 10.701, 5.523], [0.872, 5.649, 1.704], [5.635, 10.536, 1.424], [6.085, 8.525, 6.899], [2.643, 2.35, 5.793], [4.837, 10.039, 4.972], [3.703, 4.654, 4.905], [8.975, 7.387, 7.099], [10.548, 0.138, 10.559], [7.819, 7.956, 0.52], [1.544, 6.597, 10.27], [5.065, 7.737, 0.277], [3.868, 10.526, 7.789], [5.857, 1.01, 7.056], [1.048, 1.111, 3.813], [6.189, 8.286, 2.439], [9.537, 0.915, 2.408], [8.232, 4.062, 8.178], [6.401, 1.149, 3.513], [1.945, 0.504, 9.931], [8.052, 2.584, 5.753], [10.352, 3.903, 3.122], [6.291, 6.491, 8.6], [2.799, 9.061, 10.956], [9.13, 2.313, 11.04], [3.7, 1.356, 3.48], [10.724, 2.441, 5.733], [5.294, 2.861, 5.105], [8.289, 10.55, 0.431], [4.293, 6.955, 3.907], [9.596, 1.75, 8.673], [5.554, 3.809, 7.688], [5.249, 4.317, 10.361], [5.862, 9.921, 9.774], [3.711, 7.069, 9.034], [9.988, 7.306, 9.593], [6.734, 5.942, 1.862], [10.635, 9.298, 6.535], [7.575, 7.906, 4.511], [2.009, 8.038, 4.516], [8.804, 10.048, 8.749], [10.438, 7.36, 4.597], [4.679, 4.797, 2.016], [4.25, 1.803, 9.428], [6.945, 1.186, 9.506], [0.857, 0.921, 7.551], [0.509, 2.434, 1.34], [10.945, 8.778, 0.59], [8.687, 5.956, 3.573], [3.188, 6.626, 1.295], [2.893, 4.309, 8.703], [0.453, 2.986, 9.831], [7.664, 4.43, 10.597], [3.405, 0.983, 1.106], [8.82, 9.184, 2.559], [7.972, 3.509, 2.01], [3.498, 8.106, 6.569], [0.546, 9.245, 9.041], [10.943, 9.874, 3.416], [1.783, 10.437, 5.6], [1.375, 5.601, 4.28], [10.186, 4.999, 10.847], [2.475, 3.364, 2.917], [9.885, 6.811, 1.791], [1.702, 6.241, 6.89], [9.789, 5.029, 5.536], [1.004, 10.873, 1.439], [10.602, 4.228, 7.942], [5.682, 2.427, 1.187], [4.412, 5.991, 6.67], [2.753, 3.792, 0.245]], "Ta": [[8.622, 0.544, 9.929], [9.746, 2.634, 1.8], [8.502, 6.48, 5.517], [6.365, 9.19, 0.375], [8.031, 7.456, 2.442], [1.165, 1.316, 5.727], [1.959, 1.459, 2.178], [0.424, 8.944, 4.87], [2.861, 6.416, 5.317], [4.922, 6.773, 2.184], [10.879, 6.736, 0.087], [1.288, 10.032, 10.679], [6.717, 1.402, 5.342], [10.052, 10.26, 1.652], [5.237, 0.447, 8.715], [10.804, 5.697, 3.338], [6.475, 4.103, 1.065], [6.589, 4.741, 8.963], [9.969, 8.699, 8.222], [9.721, 3.692, 9.543]], "Ti": [[6.462, 9.253, 5.344], [5.04, 1.01, 2.171], [3.476, 9.832, 6.167], [0.435, 1.328, 9.249], [2.279, 5.914, 8.564], [9.571, 3.539, 6.534], [5.365, 4.518, 6.019], [2.63, 4.722, 1.674]]}}, "structure_relaxed_by_dft": {"cubic_cell_side_angstrom": 11.062, "positions_angstrom": {"Al": [[3.343, 7.43, 10.734], [3.744, 3.413, 9.914], [3.58, 2.923, 4.382], [4.927, 7.38, 7.668]], "O": [[6.965, 5.427, 5.836], [7.527, 10.684, 5.534], [0.872, 5.644, 1.718], [5.638, 10.507, 1.415], [6.058, 8.549, 6.903], [2.657, 2.341, 5.801], [4.856, 10.073, 4.952], [3.704, 4.642, 4.9], [8.965, 7.371, 7.102], [10.53, 0.133, 10.522], [7.819, 7.907, 0.506], [1.557, 6.59, 10.267], [5.059, 7.713, 0.271], [3.855, 10.507, 7.789], [5.842, 1.016, 7.04], [1.041, 1.097, 3.805], [6.19, 8.275, 2.411], [9.509, 0.912, 2.406], [8.225, 4.06, 8.169], [6.406, 1.13, 3.501], [1.951, 0.524, 9.917], [8.053, 2.586, 5.752], [10.33, 3.885, 3.134], [6.269, 6.502, 8.591], [2.806, 9.049, 10.959], [9.113, 2.295, 11.019], [3.695, 1.362, 3.473], [10.724, 2.45, 5.73], [5.298, 2.855, 5.087], [8.272, 10.516, 0.418], [4.296, 6.947, 3.901], [9.574, 1.758, 8.644], [5.531, 3.805, 7.683], [5.231, 4.332, 10.35], [5.85, 9.904, 9.749], [3.688, 7.084, 9.005], [9.991, 7.27, 9.582], [6.724, 5.923, 1.867], [10.644, 9.269, 6.538], [7.546, 7.887, 4.502], [1.988, 8.011, 4.471], [8.785, 10.03, 8.733], [10.397, 7.358, 4.594], [4.666, 4.776, 2.023], [4.236, 1.817, 9.428], [6.928, 1.206, 9.487], [0.845, 0.872, 7.527], [0.506, 2.436, 1.332], [10.935, 8.757, 0.598], [8.659, 5.923, 3.571], [3.18, 6.597, 1.276], [2.885, 4.317, 8.677], [0.441, 2.982, 9.81], [7.653, 4.404, 10.577], [3.397, 0.931, 1.111], [8.805, 9.162, 2.563], [7.952, 3.499, 2.008], [3.49, 8.105, 6.519], [0.554, 9.233, 9.048], [10.932, 9.854, 3.39], [1.792, 10.413, 5.571], [1.376, 5.59, 4.285], [10.176, 4.978, 10.865], [2.461, 3.361, 2.927], [9.874, 6.792, 1.809], [1.688, 6.248, 6.875], [9.798, 5.033, 5.514], [0.986, 10.87, 1.431], [10.585, 4.255, 7.937], [5.655, 2.41, 1.18], [4.403, 5.994, 6.655], [2.745, 3.766, 0.252]], "Ta": [[8.607, 0.544, 9.898], [9.725, 2.636, 1.798], [8.494, 6.482, 5.51], [6.381, 9.167, 0.363], [8.019, 7.435, 2.442], [1.172, 1.316, 5.713], [1.962, 1.468, 2.181], [0.433, 8.938, 4.859], [2.866, 6.415, 5.303], [4.913, 6.763, 2.162], [10.875, 6.724, 0.11], [1.299, 10.028, 10.679], [6.721, 1.399, 5.333], [10.03, 10.247, 1.647], [5.224, 0.459, 8.711], [10.77, 5.684, 3.359], [6.45, 4.094, 1.06], [6.574, 4.748, 8.944], [9.962, 8.679, 8.224], [9.687, 3.687, 9.543]], "Ti": [[6.462, 9.259, 5.342], [5.039, 0.992, 2.165], [3.489, 9.842, 6.156], [0.441, 1.323, 9.217], [2.249, 5.92, 8.546], [9.577, 3.554, 6.534], [5.354, 4.51, 6.011], [2.612, 4.712, 1.679]]}}, "run_times": ["melt and quench on the learned potential PET-MAD-S 1.6 (with VASP's single points, to correct its pressure), 6 runs (97 to 104 atoms): 5,320 to 9,472 s each on 4 vCPUs (AMD EPYC).", "r²SCAN+rVV10 relaxation in VASP, 6 runs (97 to 104 atoms): 304 to 1,358 s each on 16 vCPUs (AMD EPYC, Intel Xeon).", "r²SCAN response to a field in VASP, 4 runs (97 to 104 atoms): 630 to 1,826 s each on 16 vCPUs (AMD EPYC, Intel Xeon).", "r²SCAN+rVV10 force constants in VASP, 4 runs (97 to 104 atoms): 396 to 797 s each on 16 vCPUs (AMD EPYC, Intel Xeon).", "r²SCAN+rVV10 elastic constants in VASP, 6 runs (97 to 104 atoms): 665 to 1,776 s each on 16 vCPUs (AMD EPYC).", "HSE06 levels in VASP, 4 runs (97 to 104 atoms): 149 to 283 s each on 16 vCPUs (AMD EPYC, Intel Xeon).", "r²SCAN optical spectrum in VASP, 4 runs (97 to 104 atoms): 420 to 1,154 s each on 16 vCPUs (AMD EPYC)."]}